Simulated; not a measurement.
{"formula": "Rh3SnB", "space_group": "I4/mcm", "property": "Bader charges", "method": {"name": "r²SCAN, with Bader's analysis of the density", "program": "our DFT code", "known_error": "In our tests on over 100 crystals, our DFT code's and VASP's mean charges of an element differed by 0.01 e in the median, and by about 0.3 e at most, in perchlorates, where our DFT code's match a calculation with all the electrons."}, "notes": ["A Bader charge is not an oxidation state: in a salt it's usually smaller, and in an alloy it also counts how the atoms share the space.", "Our own script averages the atoms' charges, and gives any maximum of the density on a bond between two like atoms of a non-metal or metalloid to those atoms.", "Electrons between the atoms, as in an electride, count as an atom's unless the density has a maximum there.", "The values leave out spin–orbit coupling."], "structure": {"cell": {"a": 5.73, "c": 8.48}, "sites": [["Rh", "4a", 0, 0, 0.25], ["Rh", "8h", 0.193, 0.693, 0], ["Sn", "4b", 0, 0.5, 0.25], ["B", "4c", 0, 0, 0]], "relaxed_in": "r²SCAN", "starting_structure": "a calculated one from the Alexandria database"}, "values": {"mean_charges_e": {"Rh": -0.31, "Sn": 0.86, "B": 0.06}, "mean_basin_volumes_Å3": {"Rh": 15.8, "Sn": 15.8, "B": 6.3}}, "ground_state": {"method": "r²SCAN", "program": "our DFT code", "energy_above_hull_meV_per_atom": 0, "magnetic_order": "none"}, "run_times": {"this_property": ["Our DFT code, r²SCAN single point with Bader charges (10 atoms, 576 k-points): 40 s on 4 vCPUs (AMD EPYC)."]}}